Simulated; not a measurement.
{"formula": "La6SbP3S2", "space_group": "C2/m", "property": "electric field gradients and quadrupole couplings", "method": {"name": "r²SCAN+rVV10", "program": "dft", "known_error": "In our tests on 74 crystals, 83 quadrupole couplings of various elements lay typically 10% from the measured ones, and within 25% four times in five, though small ones can be far off."}, "notes": ["The gradients are for atoms at rest. Vzz is the tensor's principal value of largest size. A coupling is the size of eQVzz/h, for the isotope's tabulated quadrupole moment Q (Stone, IAEA, INDC(NDS)-0833, 2021). A site's number counts its element's sites in the structure's order.", "Spin–orbit coupling is left out, which can move the gradients at and beside Sb. In our tests it moved some heavy elements' by next to nothing, and Bi's in Bi₂Se₃ by over half."], "caution": "Some of these results are doubtful; see the notes after them.", "values": {"sites": {"La1": {"Vzz_1e21_V_per_m2": 0.86, "asymmetry": 0.48, "isotope": "139La", "quadrupole_coupling_size_MHz": 4.3, "highest_NQR_line_MHz": 0.898}, "La2": {"Vzz_1e21_V_per_m2": -7.43, "asymmetry": 0.04, "isotope": "139La", "quadrupole_coupling_size_MHz": 37.0, "highest_NQR_line_MHz": 7.93}, "La3": {"Vzz_1e21_V_per_m2": 7.45, "asymmetry": 0.12, "isotope": "139La", "quadrupole_coupling_size_MHz": 37.1, "highest_NQR_line_MHz": 7.94}, "Sb": {"Vzz_1e21_V_per_m2": 1.6, "asymmetry": 0.95, "Vzz_axis": "at 72° to its shortest bond (to La)", "isotope": "121Sb", "quadrupole_coupling_size_MHz": 21.0, "highest_NQR_line_MHz": 5.61}, "P1": {"Vzz_1e21_V_per_m2": 0.8, "asymmetry": 0.29}, "P2": {"Vzz_1e21_V_per_m2": 0.44, "asymmetry": 0.83}, "S": {"Vzz_1e21_V_per_m2": 0.41, "asymmetry": 0.94, "isotope": "33S", "quadrupole_coupling_size_MHz": 0.683, "highest_NQR_line_MHz": 0.389}}}, "structure": {"cell": {"a": 18.746, "b": 4.288, "c": 8.617, "beta": 103.66}, "sites": [["La", "4i", 0.1653, 0, 0.5866], ["La", "4i", 0.1724, 0, 0.0821], ["La", "4i", 0.4998, 0, 0.2654], ["Sb", "2a", 0, 0, 0], ["P", "2c", 0, 0, 0.5], ["P", "4i", 0.3337, 0, 0.1699], ["S", "4i", 0.3306, 0, 0.6629]], "relaxed_in": "r²SCAN+rVV10", "starting_structure": "a calculated one from the Alexandria database"}, "ground_state": {"method": "r²SCAN+rVV10", "program": "dft", "energy_above_hull_meV_per_atom": 36, "magnetic_order": "none"}, "notes_on_the_results": {"notes": ["At Sb, a coarser mesh of k-points changes the gradient by 7%.", "By Löwdin's projections, Sb's p orbital along the axis of Vzz holds 1.29 electrons, and the two across it 1.28 each on average. These counts move charge from anions to cations, so they compare only between sites with like neighbours, and to about 0.03 electron. In our tests an imbalance of under 0.2 electron followed the gradient poorly.", "At La1, La2, La3, P1, P2 and S, a coarser mesh of k-points may change the gradient by up to a quarter, or by 0.04 × 10²¹ V/m² where it is small.", "Where the asymmetry is near 1, Vzz's sign and axis say little."]}, "run_times": {"this_property": ["r²SCAN+rVV10 single point with electric field gradients, 2 runs (12 atoms): 12 s (288 k-points) and 27 s (600 k-points) on 16 vCPUs (AMD EPYC).", "r²SCAN+rVV10 single point (12 atoms, 288 k-points): 22 s on 16 vCPUs (AMD EPYC).", "Together these used 16 vCPU-minutes."]}}